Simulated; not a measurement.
{"formula": "HfAs8O18", "space_group": "C2/c", "property": "point defect", "of": {"defect": "N on O's site", "site": ["O", "8f", 0.0458, 0.4593, 0.1542]}, "method": {"name": "r²SCAN supercell at one k-point, searched from several starting structures in PBEsol, corrected for its size, and set against HSE06's band edges", "program": "VASP 6.6.1, with our DFT code for the band edges and the permittivity, and pydefect 0.10.1 for the correction", "known_error": "Twenty-four acceptors' levels were 0.26 eV from measured ones on average, and mostly too deep; formation energies were 0.5 eV off for Schottky and Frenkel pairs, nearly all in halides, and a like calculation of neutral oxygen vacancies was 0.8 eV off."}, "notes": ["N₂ and O₂ are taken as no richer than at 1000 K and 1 bar, and all else is at 0 K.", "The remaining notes are on the crystal's structure and ground state.", "The gap in r²SCAN is typically 20 to 30% too narrow, by our tests."], "caution": "Some of these results are doubtful; see the notes after them.", "structure": {"cell": {"a": 17.928, "b": 4.88, "c": 17.132, "beta": 98.29}, "sites": [["Hf", "4e", 0, 0.2089, 0.25], ["As", "8f", 0.0029, 0.284, 0.6007], ["As", "8f", 0.125, 0.3014, 0.4823], ["As", "8f", 0.1425, 0.2919, 0.7741], ["As", "8f", 0.1953, 0.3327, 0.1364], ["O", "8f", 0.0355, 0.0245, 0.8559], ["O", "8f", 0.0458, 0.4593, 0.1542], ["O", "8f", 0.0672, 0.1385, 0.5476], ["O", "8f", 0.0687, 0.3878, 0.9718], ["O", "8f", 0.0898, 0.4639, 0.3072], ["O", "8f", 0.0984, 0.0259, 0.7276], ["O", "8f", 0.1955, 0.4354, 0.5558], ["O", "8f", 0.2021, 0.1931, 0.8572], ["O", "8f", 0.206, 0.4108, 0.7153]], "relaxed_in": "r²SCAN", "starting_structure": "a guess, made by putting other elements into another crystal's structure, and relaxing or resizing it with learned potentials"}, "values": {"host_band_gap_eV": 5.14, "stable_charges": [1, 0, -1], "transition_levels": [{"charges": "+1/0", "above_valence_band_eV": 1.22, "below_conduction_band_eV": 3.92}, {"charges": "0/-1", "above_valence_band_eV": 1.66, "below_conduction_band_eV": 3.48}], "formation_energy_with_fermi_level_at_valence_band_top_eV": {"+1": 3.17, "0": 4.39, "-1": 6.05}, "formation_energy_with_fermi_level_in_mid_gap_eV": 3.48, "growth_for_these_energies": {"favours_the_defect": "most", "chemical_potentials_from_elements_at_0_K_eV": {"N": -1.03, "O": -1.12}, "in_equilibrium_with": ["N₂ gas at 1000 K and 1 bar", "solid As₂O₃ from the Materials Project", "solid HfAs₂O₇ (structure by analogy)"]}, "unpaired_electrons": {"+1": 0, "0": 1, "-1": 0}, "capture_of_a_carrier": {"charge_before": 0, "captures": "electron", "zero_phonon_line_eV": 3.48, "relaxation_energy_eV": 1.48, "mean_phonon_energy_meV": 53, "huang_rhys_factor": 28.1, "classical_barrier_to_nonradiative_capture_eV": 0.67, "emission_peak_if_radiative_eV": 2.0, "emission_width_at_300_K_eV": 0.75}}, "ground_state": {"method": "r²SCAN", "program": "our DFT code", "energy_above_hull_meV_per_atom": 0, "magnetic_order": "none"}, "notes_on_the_results": {"notes": ["Charges from +1 to −1 were calculated, in a supercell of 108 atoms whose images lie 9.3 Å apart. There, at one mean-value k-point, away from Γ, VASP relaxed twelve defect structures with PBEsol, and then, with r²SCAN, the best at each charge that the defect held. A relaxation stops, often at its first step in the second functional, once it is predicted to gain under 4 meV more in the first or 8 meV in the second, and that gain is counted. One that runs out of steps may have up to 50 meV left. The size correction (after Kumagai and Oba) uses a static permittivity of 8.6 to 10.4 by axis. Of three sites it is on the one that is lowest at a charge of −1, by 0.04 and 0.38 eV in PBEsol. Its other charges were started only there, and on another site its levels may differ. Of the nine sites that O has, only three were calculated.", "Aligned by the mean electrostatic potential, HSE06's valence-band top lies 0.56 eV below r²SCAN's, and its conduction-band bottom 0.51 eV above r²SCAN's, whose gap is 4.08 eV with the supercell's settings. These values leave out spin–orbit coupling, which hardly changes the ground state's gap. Unless it is said below, a deep level stays put while those edges move, so its depth changes by that edge's shift.", "At a charge of −1, it has 2 As at 1.75 to 2.02 Å, where O had 1 As at 1.67 Å, and lies 0.4 Å off the site. At a charge of 0, with one unpaired electron and 74% of the atoms' spin on one N, it has 1 As at 1.78 Å, where O had 1 As at 1.67 Å. At a charge of +1, it has 2 As at 1.82 Å, where O had 1 As at 1.67 Å, and lies 0.3 Å off the site, and one O atom has moved 1.1 Å towards the defect's site.", "At a charge of 0 the defect can capture an electron from the conduction-band bottom, which frees 3.48 eV. The atoms then move, by 5.6 amu^½ Å in mass-weighted distance, and give 1.48 eV to phonons, so the emission peaks at 2.00 eV. Of that relaxation, 0.27 eV is the correction for the cell's size, mostly for the ions' polarisation beyond it. The motion and its forces are only those within the cell. By the forces that set off that motion, the phonons' mean energy is 53 meV, and so the Huang–Rhys factor is 28. That makes the band 0.66 eV wide at half its height in the cold, and 0.75 eV at 300 K. The two states' parabolas cross 0.67 eV up, which is the classical barrier to capture without light. Any error in HSE06's gap passes into these energies. Stiff modes rule the phonons' mean energy, so the Huang–Rhys factor is a lower bound. The electron is taken from its band's edge, though by this method it first traps itself in this crystal, by 1.23 eV, which would lower the zero-phonon line by as much. In our tests in GaN, this method's emission peaks were 0.15 to 0.9 eV too low.", "Only the nearest neighbours are listed, so longer bonds may be left out. HSE06 often makes so wide a gap too narrow, by a few tenths of an eV or, in the widest, by over 2 eV, so levels may lie further from one edge or both than is given, and one just inside the true gap may be missed. The edges' error also passes into the formation energies of charged states, and of those with a shallow or localised carrier."]}, "run_times": {"this_property": ["Our DFT code, HSE06 single point with band energies (54 atoms, 15 k-points, bands at 5 k-points): 4.8 min on 32 vCPUs (AMD EPYC).", "Our DFT code, r²SCAN single point with band energies (54 atoms, 36 k-points, bands at 4 k-points): 12 s on 16 vCPUs (AMD EPYC).", "Our DFT code, r²SCAN DFPT Γ-point phonons, permittivity and Born charges with their ground state (54 atoms, 15 k-points, further k-points of its own for the field's response): 7.5 min on 16 vCPUs (Intel Xeon).", "pydefect, finite-size charge corrections, 13 runs: 2 to 3 s each on 4 vCPUs, summing to 35 s.", "Its runs, timed or not, include those on the perfect crystal, and any on an element, but not those behind its hull of competing phases."]}}